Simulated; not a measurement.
{"formula": "Na2BiNpSe4", "space_group": "P2/m", "property": "orbital make-up of the electronic states", "method": {"name": "r²SCAN+rVV10, with Löwdin's projections of the states", "program": "our DFT code", "known_error": "In our tests on 61 crystals, our DFT code and VASP agreed within 0.05 eV on a centre and 1 point on a share nine times in ten, but another choice of orbitals often changes a share by 10 to 60% of itself, and typically moves a centre by 0.1 eV, or by 0.3 for an early metal's d and 0.7 for a metal's p."}, "notes": ["Our DFT code projects the states on free atoms' orbitals, made orthogonal by Löwdin's method, and our own script averages over energy, so counts and shares are approximate.", "A shell's centre is the mean energy of the middle 80% of its filled states, over all its element's atoms, and its marks are the means around their 10% and 90% points. Its count includes its share of the bonds, so a formally empty shell has one too.", "Energies are from the valence-band top, and states are counted down to −12 eV, or −17 for Bi 6s, Bi 6p, Np 6d and Se 4p. A shell may have gaps between its marks, so its centre is a mean and needn't be a level. Weight in a distant band can pull a mark far out, and the centre too.", "In reality the 5f states of Np are much changed by spin–orbit coupling and by correlation, which are left out, so their figures are only a rough guide.", "The shares of the highest filled and the lowest empty state are means over any states that are degenerate with them. Those within 0.3 eV can differ, since a flatter band nearby can outweigh that state.", "The rest of the states lies in shells that aren't named, such as most elements' outer s, or in no orbital, as between the atoms. Most metals' empty p shells aren't projected on, so their neighbours' counts and shares take in part of that weight.", "The d shell of Np is wide enough to take in part of the neighbours' states, so its weight in the filled states can be too high.", "These states are calculated without spin–orbit coupling, which would split Bi 6p and Se 4p, and could mix or swap the make-up of the band edges.", "The remaining notes are on the crystal's structure and ground state.", "A partly filled 5f shell has several states in r²SCAN, and a calculation can end in one that is up to 0.1 eV per atom above the lowest, with another gap and another ranking of the magnetic orders.", "The ground state's moments on neptunium are the spins alone, without the orbital moments that spin–orbit coupling brings. The real moments on neptunium, and their order, may be quite different, or they may vanish.", "r²SCAN puts the filled 5f levels of neptunium too high and the empty ones too low, so the real gap may be much wider than r²SCAN's.", "The ground state's two gaps alone don't show whether spin–orbit coupling has inverted the bands.", "With spin–orbit coupling a gap in r²SCAN+rVV10 is usually too narrow, unless the bands are inverted, so it needn't be nearer the real one than the gap without.", "r²SCAN+rVV10 can choose the wrong magnetic order, or give one to a crystal that really has none."], "caution": "The crystal's structure or ground state is in some doubt; see the notes after the results.", "structure": {"cell": {"a": 7.292, "b": 4.213, "c": 7.335, "beta": 109.44}, "sites": [["Na", "1a", 0, 0, 0], ["Na", "1e", 0.5, 0.5, 0], ["Bi", "1f", 0, 0.5, 0.5], ["Np", "1g", 0.5, 0, 0.5], ["Se", "2m", 0.2475, 0, 0.7414], ["Se", "2n", 0.2536, 0.5, 0.2592]], "relaxed_in": "r²SCAN+rVV10", "starting_structure": "a calculated one from the Alexandria database"}, "values": {"filled_shells": {"Bi 6s": {"electrons_per_atom": 2.0, "centre_eV": -10.98, "lower_mark_eV": -14.1, "upper_mark_eV": -4.0}, "Bi 6p": {"electrons_per_atom": 2.2, "centre_eV": null, "lower_mark_eV": null, "upper_mark_eV": -3.2}, "Np 6d": {"electrons_per_atom": 1.9, "centre_eV": null, "lower_mark_eV": null, "upper_mark_eV": -2.1}, "Np 5f": {"electrons_per_atom": 4.2, "centre_eV": -0.56, "lower_mark_eV": -1.9, "upper_mark_eV": -0.2}, "Se 4p": {"electrons_per_atom": 4.8, "centre_eV": -2.87, "lower_mark_eV": -4.5, "upper_mark_eV": -1.8}}, "shares_within_0.3_eV_of_the_valence_band_top_percent": {"Np 5f": 79, "Se 4p": 17, "Np 6d": 1, "Bi 6p": 1, "the rest": 2}, "shares_within_0.3_eV_of_the_conduction_band_bottom_percent": {"Bi 6p": 51, "Se 4p": 17, "Np 5f": 10, "Np 6d": 1, "the rest": 21}, "shares_of_the_highest_filled_state_percent": {"Np 5f": 74, "Se 4p": 26, "the rest": 1}, "shares_of_the_lowest_empty_state_percent": {"Bi 6p": 53, "Se 4p": 12, "Np 5f": 9, "the rest": 26}}, "ground_state": {"method": "r²SCAN+rVV10", "program": "our DFT code", "energy_above_hull_meV_per_atom": 5, "magnetic_order": "antiferromagnetic", "kind_of_order_is_decided_in_this_method": false}, "notes_on_the_results": {"notes": ["Part of Bi 6p lies far down, among the s bands, which pull its lower mark down to −11.0 eV, and can pull its centre too, which comes out at −4.77 eV, so neither is given as a value.", "Part of Np 6d lies far down, among the s bands, which pull its lower mark down to −13.1 eV, and can pull its centre too, which comes out at −4.50 eV, so neither is given as a value.", "The remaining notes are on the crystal's structure and ground state.", "The magnetic order is undecided, since the lowest states are too close to rank with confidence."]}, "run_times": {"this_property": ["Our DFT code, r²SCAN+rVV10 single point with density of states (16 atoms, 84 k-points, 416-point k-mesh for the density of states, spin-polarised): 5.0 min on 16 vCPUs (Intel Xeon)."]}}